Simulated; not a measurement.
{"formula": "Cu6AlO8Cl", "space_group": "R-3m", "property": "plasma frequency and Fermi velocity", "method": {"name": "r²SCAN", "program": "The DFT code and BoltzTraP2 26.3.1", "known_error": "In our tests on 28 metals, its plasma frequencies missed the measured ones by 13% in the median and were mostly too high, most of all in the magnets Fe and FeSn, at 1.7 and 2.6 times the measured."}, "notes": ["BoltzTraP2 interpolated the bands from 2496 irreducible k-points. The sums over the Fermi surface are at 300 K, without spin–orbit coupling. The plasma frequency is Drude's, unscreened. All electrons are taken to have one mean free path λ, which isn't calculated. Correlations that make electrons heavier are left out.", "These are the figures of the magnetic order that is given, and can change much with that order.", "The remaining notes are on the crystal's structure and ground state.", "Without a U, r²SCAN can turn an insulating oxide or halide with moments into a metal.", "r²SCAN can give a metal moments that are too large, or that the real one lacks, and can choose the wrong order."], "caution": "Some of these results are doubtful; see the notes after them.", "structure": {"cell": {"a": 6.163, "c": 16.261}, "sites": [["Cu", "9d", 0.5, 0, 0.5], ["Cu", "9e", 0.5, 0, 0], ["Al", "3a", 0, 0, 0], ["Cl", "3b", 0, 0, 0.5], ["O", "6c", 0, 0, 0.153], ["O", "18h", 0.1618, 0.8382, 0.7177]], "relaxed_in": "r²SCAN", "starting_structure": "a calculated one, made by putting other elements into a structure from the Materials Project or the Crystallography Open Database and relaxing it with the learned potential PET-OMat"}, "values": {"plasma_frequency_eV": 0.76, "rms_fermi_velocity_1e5_m_per_s": 1.68, "resistivity_times_mean_free_path_1e-16_ohm_m2": 154, "lowest_plasma_frequency_eV": 0.63, "highest_plasma_frequency_eV": 0.82, "resistivity_times_mean_free_path_along_best_axis_1e-16_ohm_m2": 137, "resistivity_times_mean_free_path_along_worst_axis_1e-16_ohm_m2": 206, "spin_polarisation_of_current_percent": 79}, "ground_state": {"method": "r²SCAN", "program": "dft", "energy_above_hull_meV_per_atom": 27, "magnetic_order": "ferromagnetic", "kind_of_order_is_decided_in_this_method": false}, "notes_on_the_results": {"notes": ["The plasma frequency is 0.82 eV in the ab plane and 0.63 along c, with a root mean square of 0.76.", "The resistivity times λ is 137 × 10⁻¹⁶ Ω m² in the ab plane and 206 along c, with a harmonic mean of 154.", "The mean plasma frequency is 0.72 eV for the majority spin and 0.25 eV for the minority spin, which add in squares. In these sums the two spins have 0.06 and 0.02 states per eV and atom, with root-mean-square velocities of 1.87 and 1.03 × 10⁵ m/s. With one relaxation time, the current's spin polarisation is 79%, in favour of the majority spin.", "In this method it has few carriers, whose number rests on a slight overlap of the bands, so these figures are only rough.", "The remaining notes are on the crystal's structure and ground state.", "The crystal's relaxation began in space group Fm-3m with 16 atoms in the primitive cell, and didn't keep that symmetry.", "The magnetic order is undecided, since the lowest states are too close to rank with confidence."]}, "run_times": {"this_property": ["r²SCAN single point with band energies, 15 runs (16 atoms, 8×8×8 k-mesh, spin-polarised): from 39 s (bands at 49 k-points) to 2.8 min (bands at 446 k-points) on 16 vCPUs, summing to 29 min.", "BoltzTraP2, band interpolation and Boltzmann transport, 5 runs (16 atoms, 5 bands): from 3 s (49 irreducible k-points) to 36 s (2,496 irreducible k-points) on 4 vCPUs (AMD EPYC), summing to 52 s.", "Together these used 7.7 vCPU-hours."]}}